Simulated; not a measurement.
{"defect": "interstitial O", "place": "4.0 Å into the amorphous InGaZn₄O₇ from interface 2, amorphous InGaZn₄O₇ over amorphous HfO₂", "stack": "amorphous HfO₂ on amorphous InGaZn₄O₇", "series": ["interstitial O in a stack of amorphous HfO₂ on amorphous InGaZn₄O₇, by its depth at interface 2, amorphous InGaZn₄O₇ over amorphous HfO₂"], "model": "The clean cell has 263 atoms and is 11.0 × 11.0 Å in the plane. It repeats 14 Å of amorphous InGaZn₄O₇ and 12 Å of amorphous HfO₂, with no vacuum. The periodic stack has 14 Å of amorphous InGaZn₄O₇ and 12 Å of amorphous HfO₂, with two abrupt interfaces and no hydrogen. Both glasses were melted and quenched together, with walls to keep their cations from mixing, on the learned potential NEP89, and then annealed on the learned potential PET-MAD, while a restraint kept the layers from polarising along the normal. This one was chosen from 10 that r²SCAN relaxed, by their energies, gaps, built-in fields and odd coordinations. r²SCAN aged it by keeping whichever of 560 local disturbances lowered it, and relaxed its atoms and its period at a fixed area. It is one model of many possible local structures.", "method": "Plane-wave PAW DFT in our DFT code, with waves that fade out about a cutoff of 510 eV and end at 561, the one k-point (¼, ¼, ¼) and 0.01 eV of Gaussian smearing. The meta-GGA r²SCAN and the screened hybrid HSE06 each relaxed all the atoms, at a fixed lattice. The learned potential PET-MAD, which knows no charge, relaxed 82 starts near this site and proposed 32 forms. Rough neutral single points, and then the relaxed states' orbitals, suggested which charges could be stable with the Fermi level between about -0.2 and 2.7 eV on HSE06's scale below. No charge past ±4 was tried, nor past ±2 in a cell that differs from the clean one only by an O atom or an added H. r²SCAN relaxed the likeliest forms, and some that were built by rule, with the charge +2, +1, 0, −1 or −2. In each charge that it held, it also relaxed any new form among the lowest two that another learned potential found from those forms and 32 or more distortions. That search had two rounds, whose starts and forms are counted together, repeats included. The second had more and other distortions, and handed up to twice as many forms to r²SCAN. HSE06 relaxed the lowest of them and further starts, with the charge +2, +1, 0, −1 or −2. Each charge's lowest state was then solved again, in every functional, with a free spin and a search for lower electronic states. A charge counts only if it stays at the defect. Its periodic images are removed by this study's own solution of Komsa and Pasquarello's model, with a Gaussian charge and a fitted dipole between layers of calculated permittivity, lined up at the far atoms. As a check, HSE06 relaxed each state again in a cell of twice the area, without that search. A layer's band edges are calculated apart, in the same functional on a k-mesh, and lined up by the potential at its inner atoms. They are the bulk material's, and lack a thin layer's confinement, though a monolayer's are those of the lone sheet. A crystal's have r²SCAN's shift from spin–orbit coupling, which nothing else has, and a glass's lie in the tails of its bands. No energy has vibrations or temperature.", "known_errors": "Against 10 measured levels of dangling bonds at Si and SiC under SiO₂, HSE06 was 0.58 eV off on average (28% of the gap). That failed our check, as it did no better between like cases than predicting no change. On Si its +1/0 levels were on average 0.31 eV too low (28%), and its 0/−1 levels 0.13 eV too high (12%). On SiC those of a C adatom over a second-layer C, which may not be the measured centre, were 2.01 eV too high (62%). Against 46 measured levels of main-group defects in bulk crystals, placed in the middle of such stacks' channels, HSE06 gave a value for 43, and was 0.13 eV off on average (7% of the gap). That missed our marks, but beat predicting no change between like cases. Against 24 measured levels of transition metals placed likewise, HSE06 was 0.18 eV off on average (13% of the gap). That passed our check. Against 9 measured levels in insulators, which are less surely assigned, HSE06 gave a value for 7, and was 0.54 eV off on average (8% of the insulator's calculated gap), mostly too low. That missed our marks, but beat predicting no change between like cases. Against 36 measured valence offsets at insulators, HSE06 was 0.73 eV off on average (36% of their size), mostly too low. That missed our marks, but beat predicting no change between like cases. HSE06's isotropic hyperfine couplings were a median of 22% from 9 measured ones. That missed our marks, but beat predicting no change between like cases. A 4×4 k-mesh moved r²SCAN's formation energies of seven defects by up to 0.03 eV (about 1%) in a stack on Si that is 12 Å wide, and a Si vacancy's by 0.18 eV (about 5%) in one of 11 Å. The search for forms had one round unless the method says two, and it can miss a lower one, above all in a glass. After one round, a harder search put some charge over 0.1 eV lower in r²SCAN in 18 of 70 random defects, by 0.55 eV on average (19% of those formation energies) and up to 1.3. After two, a third round did so in 8 of 50 others, by 0.47 eV on average (23% of those formation energies) and up to 1.0. A state with fewer than two unpaired electrons had our DFT code's light search for lower electronic states, and its standard one lowered none of 180 such states. In 139 defects, VASP's r²SCAN levels on the same structures differed by 0.02 eV on average (0.8% of the first layer's HSE06 gap).", "notes": ["A cell of twice the area moves HSE06's energy of charge +2 by +0.35 eV and +1 by +0.19 eV, so the values aren't converged to better than that.", "A level within about 1 eV of an edge of amorphous InGaZn₄O₇ may be that of a carrier which the glass traps by itself, beside the defect."], "conventions": "Edges, levels and orbitals count from each functional's own valence edge of amorphous InGaZn₄O₇, where that layer comes nearest to the defect. A formation energy has the Fermi level there, and exchanges atoms with O₂ molecules. Atoms keep their numbers in the clean stack. The near atoms' places count from the defect's centre, with z across the layers. Each is at its periodic image nearest that, so a bond may cross the cell's edge. An IAO charge is an atom's charge in our DFT code's intrinsic atomic orbitals. A distortion includes any shift of whole layers against each other, which so small a cell can exaggerate.", "band_edges_eV": {"HSE06": {"amorphous InGaZn₄O₇": {"valence": 0.0, "conduction": 2.47}, "amorphous HfO₂": {"valence": -0.03, "conduction": 5.53}}, "HISS": {"amorphous InGaZn₄O₇": {"valence": 0.0, "conduction": 3.4}, "amorphous HfO₂": {"valence": -0.05, "conduction": 6.31}}, "TASK": {"amorphous InGaZn₄O₇": {"valence": 0.0, "conduction": 2.25}, "amorphous HfO₂": {"valence": -0.2, "conduction": 5.11}}, "r²SCAN": {"amorphous InGaZn₄O₇": {"valence": 0.0, "conduction": 1.32}, "amorphous HfO₂": {"valence": -0.13, "conduction": 4.31}}}, "lowest held charges as the Fermi level rises through the gap of amorphous InGaZn₄O₇": {"HSE06": ["+2", "+1", "0", "−2"], "HISS": ["+2", "+1", "0", "−2"], "r²SCAN": ["+2", "+1", "0", "−2"]}, "charge_transition_levels": [{"charges": "+2/+1", "eV": {"HSE06": 1.1, "HISS": 1.45, "TASK": 0.44, "r²SCAN": 0.37}, "against amorphous InGaZn₄O₇": {"in the gap": ["HSE06", "HISS", "TASK", "r²SCAN"]}, "in_HSE06": {"both_charges_can_be_the_lowest": true, "mass_weighted_distortion_angstrom_root_u": 9.9, "note": "The two charges differ in their bonds, so the distortion and any relaxation energy include that rebonding, which may have a barrier.", "note_on_the_distortion": "Its largest move is Zn38's, about 5 Å from the defect, and may be a rearrangement of the stack's own. The atoms within 5 Å of the defect give 5.7 Å√u.", "from the edges of amorphous InGaZn₄O₇, eV": {"over_valence": 1.1, "under_conduction": 1.37}, "from the edges of amorphous HfO₂, eV": {"over_valence": 1.13, "under_conduction": 4.42}, "at the fixed atoms of charge +2": {"vertical_level_eV": 2.75, "relaxation_energy_eV": 1.65}, "eV in a cell of twice the area": 0.95}}, {"charges": "+1/0", "eV": {"HSE06": 1.25, "HISS": 1.59, "TASK": 0.59, "r²SCAN": 0.43}, "against amorphous InGaZn₄O₇": {"in the gap": ["HSE06", "HISS", "TASK", "r²SCAN"]}, "in_HSE06": {"both_charges_can_be_the_lowest": true, "mass_weighted_distortion_angstrom_root_u": 19.2, "note": "The two charges differ in their bonds, so the distortion and any relaxation energy include that rebonding, which may have a barrier.", "from the edges of amorphous InGaZn₄O₇, eV": {"over_valence": 1.25, "under_conduction": 1.22}, "from the edges of amorphous HfO₂, eV": {"over_valence": 1.28, "under_conduction": 4.27}, "eV in a cell of twice the area": 1.04}}, {"charges": "0/−1", "eV": {"HSE06": 2.14, "r²SCAN": 0.89}, "against amorphous InGaZn₄O₇": {"in the gap": ["HSE06", "HISS", "TASK", "r²SCAN"]}, "in_HSE06": {"both_charges_can_be_the_lowest": false, "mass_weighted_distortion_angstrom_root_u": 8.9, "note": "The two charges differ in their bonds, so the distortion and any relaxation energy include that rebonding, which may have a barrier.", "from the edges of amorphous InGaZn₄O₇, eV": {"over_valence": 2.14, "under_conduction": 0.34}, "from the edges of amorphous HfO₂, eV": {"over_valence": 2.17, "under_conduction": 3.39}, "eV in a cell of twice the area": 2.15}}, {"charges": "0/−2", "eV": {"HSE06": 1.8, "HISS": 2.31, "r²SCAN": 0.81}, "against amorphous InGaZn₄O₇": {"in the gap": ["HSE06", "HISS", "TASK", "r²SCAN"]}, "in_HSE06": {"both_charges_can_be_the_lowest": true, "mass_weighted_distortion_angstrom_root_u": 16.1, "note": "The two charges differ in their bonds, so the distortion and any relaxation energy include that rebonding, which may have a barrier.", "from the edges of amorphous InGaZn₄O₇, eV": {"over_valence": 1.8, "under_conduction": 0.67}, "from the edges of amorphous HfO₂, eV": {"over_valence": 1.83, "under_conduction": 3.72}, "eV in a cell of twice the area": 1.82}}, {"charges": "−1/−2", "eV": {"HSE06": 1.47, "HISS": 1.91, "r²SCAN": 0.72}, "against amorphous InGaZn₄O₇": {"in the gap": ["HSE06", "HISS", "TASK", "r²SCAN"]}, "in_HSE06": {"both_charges_can_be_the_lowest": false, "mass_weighted_distortion_angstrom_root_u": 11.7, "note": "The two charges differ in their bonds, so the distortion and any relaxation energy include that rebonding, which may have a barrier.", "from the edges of amorphous InGaZn₄O₇, eV": {"over_valence": 1.47, "under_conduction": 1.01}, "from the edges of amorphous HfO₂, eV": {"over_valence": 1.49, "under_conduction": 4.06}, "at the fixed atoms of charge −1": {"vertical_level_eV": 3.08, "relaxation_energy_eV": 1.61}, "at the fixed atoms of charge −2": {"vertical_level_eV": 0.37, "relaxation_energy_eV": 1.1}, "eV in a cell of twice the area": 1.49}}], "U = E(q+1) + E(q−1) − 2E(q), in eV, by q": {"+1": {"HSE06": 0.15, "TASK": 0.15, "r²SCAN": 0.06}, "0": {"HSE06": 0.88, "HISS": 1.11, "r²SCAN": 0.46}, "−1": {"HSE06": -0.67, "HISS": -0.79, "TASK": -0.11, "r²SCAN": -0.17}}, "charge_states": [{"charge": "+2", "formation_energy_eV": {"HSE06": -1.28, "HISS": -2.12, "r²SCAN": 0.17}, "in_HSE06": {"atoms": [{"atom": "O264", "bonds_angstrom": {"O193": 1.198}, "iao_charge": 0.05}, {"atom": "O193", "bonds_angstrom": {"O264": 1.198, "Zn51": 2.167}, "bond_angles_degrees": [113.9], "iao_charge": -0.09, "iao_charge_in_the_clean_stack": -1.21}, {"atom": "Ga3", "bonds_angstrom": {"O110": 1.827, "O130": 1.865, "O67": 1.894, "O204": 1.924}, "bond_angles_degrees": [103.1, 104.0, 106.9, 107.0, 113.3, 120.7], "iao_charge_in_the_clean_stack": 1.01}, {"atom": "In12", "bonds_angstrom": {"O134": 2.028, "O107": 2.089, "O203": 2.129, "O189": 2.156}, "bond_angles_degrees": [80.0, 90.6, 95.9, 115.1, 125.5, 142.1], "iao_charge": 1.11, "iao_charge_in_the_clean_stack": 1.1}, {"atom": "O130", "bonds_angstrom": {"Ga3": 1.865, "Zn55": 2.003, "Zn61": 2.023}, "bond_angles_degrees": [101.8, 106.3, 135.4], "iao_charge": -1.07, "iao_charge_in_the_clean_stack": -1.04}, {"atom": "Zn38", "bonds_angstrom": {"O189": 1.931, "O198": 1.946, "O226": 1.951, "O209": 2.135}, "bond_angles_degrees": [80.4, 86.9, 106.7, 111.5, 128.9, 139.3], "iao_charge": 1.48, "iao_charge_in_the_clean_stack": 1.48}, {"atom": "O93", "bonds_angstrom": {"Ga1": 1.837, "Zn51": 1.959, "Zn52": 1.96}, "bond_angles_degrees": [97.6, 119.6, 142.5], "iao_charge": -1.13, "iao_charge_in_the_clean_stack": -1.14}, {"atom": "Zn42", "bonds_angstrom": {"O198": 1.871, "O253": 2.13, "O188": 2.168, "O244": 2.243}, "iao_charge": 1.48, "iao_charge_in_the_clean_stack": 1.48}], "new_bonds_angstrom": {"Ga3–O67": 1.89, "Zn38–O209": 2.13, "Zn42–O244": 2.24, "Zn42–O253": 2.13, "Zn51–O93": 1.96, "Zn51–O188": 2.03, "Zn61–O134": 2.14, "Zn65–O252": 2.1, "Hf179–O198": 2.51, "Hf180–O214": 2.45, "O193–O264": 1.2}, "broken_bonds_angstrom": {"Ga3–O193": 2.75, "In12–O130": 2.55, "Zn38–O93": 3.06, "Zn42–O193": 3.76, "Zn51–O252": 3.21, "Zn61–O193": 2.5, "Zn65–O221": 3.22}, "largest_move_of_a_host_atom_angstrom": {"within 5 Å": 0.93, "beyond": 0.89}, "hirshfeld_spins": {"O264": 0.96, "O193": 0.8}, "hyperfine_couplings_MHz": [{"atom": "O264", "isotope": "O-17", "isotropic": -44.2, "principal_values": [-102.8, -84.1, 54.2]}, {"atom": "O193", "isotope": "O-17", "isotropic": -38.1, "principal_values": [-84.5, -72.2, 42.3]}, {"atom": "O223", "isotope": "O-17", "isotropic": -4.6, "principal_values": [-9.6, -2.4, -1.8]}, {"atom": "Zn51", "isotope": "Zn-67", "isotropic": -6.8, "principal_values": [-9.3, -7.5, -3.6]}], "localised_orbitals": [{"eV": 1.95, "spin": "down", "filling": 0.0, "share_on_the_near_atoms": 0.96, "largest_shares": {"O264": 0.44, "O193": 0.37}}, {"eV": 2.36, "spin": "down", "filling": 0.0, "share_on_the_near_atoms": 0.97, "largest_shares": {"O264": 0.49, "O193": 0.38}}], "included_correction_for_periodic_images_eV": 0.13, "near_atoms_angstrom": {"O252": [0.83, 0.79, -0.32], "Zn60": [1.45, -0.96, 0.29], "Zn52": [-0.88, 1.59, 0.34], "O264": [-0.74, -2.21, -0.28], "O93": [-2.48, 0.58, -0.17], "Zn51": [-1.83, -0.09, -1.89], "O235": [-0.74, 1.28, 2.31], "O193": [-1.75, -2.02, -0.91], "In18": [1.07, 1.12, -2.44], "O197": [-0.19, -0.43, -2.94], "Zn65": [2.67, 1.41, 0.48], "O223": [1.66, -2.26, -1.28], "O208": [1.42, -2.36, 1.62], "Zn43": [-1.48, -0.57, 2.8], "O74": [2.2, 2.27], "O110": [-1.91, -2.29, 1.93], "O226": [-1.7, 1.75, -2.61], "O203": [-1.82, 3.43, 0.89], "Ga1": [-3.89, 0.46, 1.01], "O188": [-2.55, -3.69], "Ga3": [-3.47, -2.77, 1.11], "O204": [-4.55, -1.26, 0.59], "Zn38": [-3.64, 1.83, -2.71], "Zn61": [-2.59, -4.02, -2.15], "O130": [-3.47, -3.96, -0.33], "In12": [-3.24, 4.51, -0.27], "O134": [-1.79, 5.09, -1.56], "Zn42": [-4.61, -1.14, -3.18], "O189": [-4.34, 3.32, -1.7], "O259": [-3.76, -2.94, -3.37], "O244": [4.4, -2.14, -3.42], "O209": [-3.19, 1.71, -4.79], "O198": [-5.15, 0.65, -3.08], "O67": [-4.54, -3.63, 2.41], "Zn55": [-5.39, -4.28, -0.79], "O253": [-4.59, -0.99, -5.3], "O107": [-5.2, 4.96, 0.31]}}, "change of HSE06's formation energy in a cell of twice the area, eV": 0.35, "higher_forms_without_the_electronic_search": {"HSE06": [{"eV_higher": 0.13, "new_bonds_angstrom": {"Ga3–O67": 1.89, "Zn42–O253": 2.16, "Zn51–O93": 2.25, "Zn51–O188": 2.25, "Zn61–O134": 2.19, "Hf180–O214": 2.45, "O193–O264": 1.2}, "broken_bonds_angstrom": {"Ga3–O193": 2.77, "Zn42–O193": 3.57, "Zn61–O193": 2.57}}], "r²SCAN": [{"eV_higher": 0.1, "new_bonds_angstrom": {"Zn42–O253": 2.17, "Zn51–O93": 2.2, "Zn51–O188": 2.24, "Zn61–O134": 2.23, "Hf180–O214": 2.43, "O193–O264": 1.24}, "broken_bonds_angstrom": {"Ga3–O193": 2.82, "Zn42–O193": 3.56, "Zn61–O193": 2.46}}, {"eV_higher": 0.16, "new_bonds_angstrom": {"Zn38–O209": 2.17, "Zn42–O244": 2.26, "Zn42–O253": 2.15, "Zn51–O93": 1.96, "Zn51–O188": 2.01, "Zn61–O134": 2.15, "Zn65–O252": 2.1, "Hf179–O198": 2.56, "Hf180–O214": 2.42, "O193–O264": 1.23}, "broken_bonds_angstrom": {"Ga3–O193": 3.32, "In12–O130": 2.56, "Zn38–O93": 2.89, "Zn42–O193": 4.65, "Zn51–O252": 3.21, "Zn61–O193": 3.48, "Zn65–O221": 3.17}}, {"eV_higher": 0.35, "net_spin_moment_mu_B": 0, "new_bonds_angstrom": {"Zn42–O253": 2.17, "Zn59–O122": 2.25, "O110–O264": 1.5, "Hf180–O214": 2.5, "O193–O264": 1.42}, "broken_bonds_angstrom": {"Ga3–O193": 2.44, "Zn42–O193": 3.4}}, {"eV_higher": 0.87, "net_spin_moment_mu_B": 0, "new_bonds_angstrom": {"Zn51–O264": 1.99, "Zn61–O134": 2.27, "Zn61–O264": 2.05, "O193–O264": 1.43}, "broken_bonds_angstrom": {"Zn61–O193": 2.73}}]}}, {"charge": "+1", "formation_energy_eV": {"HSE06": -0.18, "HISS": -0.66, "r²SCAN": 0.54}, "in_HSE06": {"atoms": [{"atom": "O264", "bonds_angstrom": {"O193": 1.308, "Zn60": 2.225}, "bond_angles_degrees": [133.1], "iao_charge": -0.29}, {"atom": "O193", "bonds_angstrom": {"O264": 1.308, "Zn51": 1.944, "Zn61": 2.154}, "bond_angles_degrees": [110.1, 112.1, 120.9], "iao_charge": -0.47, "iao_charge_in_the_clean_stack": -1.21}, {"atom": "Ga3", "bonds_angstrom": {"O110": 1.823, "O130": 1.875, "O204": 1.912, "O67": 1.914}, "bond_angles_degrees": [101.0, 102.3, 104.4, 110.0, 113.7, 122.2], "iao_charge": 1.01, "iao_charge_in_the_clean_stack": 1.01}, {"atom": "Zn42", "bonds_angstrom": {"O198": 1.849, "O259": 1.98, "O253": 2.138, "O188": 2.161}, "bond_angles_degrees": [75.2, 76.7, 87.9, 101.6, 103.3, 167.9], "iao_charge": 1.48, "iao_charge_in_the_clean_stack": 1.48}, {"atom": "Zn51", "bonds_angstrom": {"O193": 1.944, "O197": 1.979, "O226": 2.009, "O188": 2.064, "O93": 2.205}, "iao_charge": 1.49, "iao_charge_in_the_clean_stack": 1.48}, {"atom": "O252", "bonds_angstrom": {"Zn60": 1.939, "Zn52": 2.013, "Zn65": 2.119, "In18": 2.208}, "bond_angles_degrees": [88.8, 100.0, 112.3, 113.6, 118.4, 120.1], "iao_charge": -1.21, "iao_charge_in_the_clean_stack": -1.24}, {"atom": "Zn60", "bonds_angstrom": {"O252": 1.939, "O208": 1.946, "O223": 2.012, "O264": 2.225}, "bond_angles_degrees": [77.5, 86.1, 95.4, 105.4, 115.7, 148.3], "iao_charge": 1.47, "iao_charge_in_the_clean_stack": 1.48}, {"atom": "O222", "bonds_angstrom": {"Ga5": 1.842, "Zn65": 1.981, "Zn41": 2.026}, "bond_angles_degrees": [94.9, 130.3, 133.4], "iao_charge": -1.14, "iao_charge_in_the_clean_stack": -1.16}], "new_bonds_angstrom": {"Ga3–O67": 1.91, "Zn42–O253": 2.14, "Zn51–O93": 2.2, "Zn51–O188": 2.06, "Zn60–O264": 2.23, "Zn65–O252": 2.12, "Hf180–O214": 2.59, "O193–O264": 1.31}, "broken_bonds_angstrom": {"Ga3–O193": 2.77, "Zn42–O193": 3.57, "Zn51–O252": 3.03, "Zn60–O222": 2.57, "Zn65–O221": 3.23}, "largest_move_of_a_host_atom_angstrom": {"within 5 Å": 0.83, "beyond": 0.46}, "hirshfeld_spins": {"O264": 0.58, "O193": 0.33}, "hyperfine_couplings_MHz": [{"atom": "O264", "isotope": "O-17", "isotropic": -57.6, "principal_values": [-276.5, 50.0, 53.6]}, {"atom": "O193", "isotope": "O-17", "isotropic": -37.3, "principal_values": [-161.6, 22.7, 26.9]}, {"atom": "O110", "isotope": "O-17", "isotropic": -6.3, "principal_values": [-17.6, -0.8, -0.4]}, {"atom": "O223", "isotope": "O-17", "isotropic": -8.1, "principal_values": [-15.9, -4.2, -4.1]}], "localised_orbitals": [{"eV": 0.22, "spin": "down", "share_on_the_near_atoms": 0.82, "largest_shares": {"O264": 0.31, "O193": 0.25, "Zn51": 0.06}}, {"eV": 3.13, "spin": "down", "filling": 0.0, "share_on_the_near_atoms": 0.97, "largest_shares": {"O264": 0.54, "O193": 0.31}}], "included_correction_for_periodic_images_eV": 0.01, "near_atoms_angstrom": {"O252": [0.75, 0.76, -0.36], "Zn60": [1.13, -1.07, 0.15], "Zn52": [-0.95, 1.62, 0.31], "O264": [-0.74, -2.21, -0.29], "Zn51": [-1.65, -0.23, -1.92], "O235": [-0.76, 1.27, 2.29], "O93": [-2.66, 0.79, -0.25], "O193": [-1.8, -1.93], "In18": [1.13, 1.12, -2.51], "Zn65": [2.62, 1.33, 0.44], "O197": [-0.06, -0.46, -3.08], "O223": [1.71, -2.3, -1.33], "O208": [1.42, -2.36, 1.58], "Zn43": [-1.49, -0.56, 2.8], "O74": [2.21, 1.05, 2.27], "O226": [-1.65, 1.66, -2.6], "O110": [-1.92, -2.29, 1.97], "O222": [3.56, -0.3, -0.17], "Zn41": [3.4, -1.46, -1.83], "Ga3": [-3.45, -2.75, 1.08], "O188": [-2.48, -3.74], "O204": [-4.54, -1.26, 0.61], "Zn61": [-2.48, -3.7, -2.03], "Ga5": [4.6, -1.5, 0.76], "O130": [-3.45, -4.02, -0.31], "Zn42": [-4.53, -1.09, -3.14], "O198": [-5.05, 0.59, -2.6], "O259": [-3.78, -2.92, -3.34], "O67": [-4.53, -3.6, 2.41], "O253": [-4.6, -0.97, -5.27]}}, "change of HSE06's formation energy in a cell of twice the area, eV": 0.19, "higher_forms_without_the_electronic_search": {"HSE06": [{"eV_higher": 0.06, "new_bonds_angstrom": {"Ga3–O67": 1.91, "Zn42–O253": 2.16, "Hf180–O214": 2.57, "O193–O264": 1.32}, "broken_bonds_angstrom": {"Ga3–O193": 2.77, "Zn42–O193": 3.43}}], "r²SCAN": [{"eV_higher": 0.09, "new_bonds_angstrom": {"Zn42–O253": 2.17, "Hf180–O214": 2.53, "O193–O264": 1.35}, "broken_bonds_angstrom": {"Ga3–O193": 2.75, "Zn42–O193": 3.42, "Zn60–O222": 2.53}}, {"eV_higher": 0.18, "new_bonds_angstrom": {"Zn42–O253": 2.16, "Zn51–O93": 2.21, "Zn51–O188": 1.99, "Zn51–O264": 1.96, "Zn60–O264": 2.14, "Zn61–O134": 2.26, "Zn65–O252": 2.09, "Hf180–O214": 2.51, "O193–O264": 1.33}, "broken_bonds_angstrom": {"Ga3–O193": 2.73, "Zn42–O193": 4.41, "Zn51–O193": 2.77, "Zn51–O252": 3.09, "Zn60–O222": 2.68, "Zn65–O221": 3.17}}, {"eV_higher": 0.28, "new_bonds_angstrom": {"Zn51–O264": 1.96, "Zn61–O134": 2.27, "O193–O264": 1.35}, "broken_bonds_angstrom": {"Zn42–O193": 2.44, "Zn51–O193": 2.4, "Zn61–O193": 2.69}}, {"eV_higher": 0.48, "new_bonds_angstrom": {"Zn58–O264": 2.01, "Zn61–O264": 1.97, "O90–O264": 1.37}, "broken_bonds_angstrom": {"Zn58–O90": 2.56, "Zn61–O90": 2.98}}, {"eV_higher": 0.51, "new_bonds_angstrom": {"Zn25–O264": 2.03, "Zn59–O122": 2.21, "O110–O264": 1.35}, "broken_bonds_angstrom": {"Zn25–O110": 2.77}}]}}, {"charge": "0", "formation_energy_eV": {"HSE06": 1.08, "HISS": 0.93, "r²SCAN": 0.97}, "in_HSE06": {"net_spin_moment_mu_B": 0, "atoms": [{"atom": "O264", "bonds_angstrom": {"O252": 1.472, "Zn60": 1.899, "Zn51": 2.036}, "bond_angles_degrees": [102.1, 103.2, 125.4], "iao_charge": -0.75}, {"atom": "Zn51", "bonds_angstrom": {"O193": 1.918, "O197": 2.001, "O264": 2.036, "O226": 2.108}, "bond_angles_degrees": [78.1, 95.9, 108.8, 115.0, 120.0, 129.1], "iao_charge": 1.49, "iao_charge_in_the_clean_stack": 1.48}, {"atom": "O252", "bonds_angstrom": {"O264": 1.472, "Zn52": 2.043, "In18": 2.333}, "bond_angles_degrees": [81.5, 107.2, 129.5], "iao_charge": -0.64, "iao_charge_in_the_clean_stack": -1.24}, {"atom": "Zn60", "bonds_angstrom": {"O208": 1.892, "O264": 1.899, "O223": 2.039, "O222": 2.058}, "bond_angles_degrees": [90.1, 97.8, 105.8, 115.3, 116.8, 122.0], "iao_charge": 1.5, "iao_charge_in_the_clean_stack": 1.48}, {"atom": "Zn65", "bonds_angstrom": {"O74": 1.894, "O215": 1.932, "O222": 1.978}, "bond_angles_degrees": [99.1, 111.7, 145.7], "iao_charge": 1.48, "iao_charge_in_the_clean_stack": 1.48}, {"atom": "O221", "bonds_angstrom": {"Ga8": 1.84, "Ga1": 1.895, "Zn23": 2.004}, "bond_angles_degrees": [101.1, 114.0, 131.8], "iao_charge": -0.94, "iao_charge_in_the_clean_stack": -0.97}], "new_bonds_angstrom": {"Zn51–O264": 2.04, "Zn60–O264": 1.9, "O252–O264": 1.47}, "broken_bonds_angstrom": {"Zn51–O252": 2.75, "Zn60–O252": 2.65, "Zn65–O221": 2.92}, "largest_move_of_a_host_atom_angstrom": {"within 5 Å": 0.9, "beyond": 0.16}, "included_correction_for_periodic_images_eV": -0.01, "near_atoms_angstrom": {"O264": [0.0, 0.0, 0.0], "O252": [0.61, 1.28, -0.39], "Zn60": [1.51, -1.1, 0.35], "Zn51": [-1.36, -0.29, -1.48], "Zn52": [-1.13, 0.41], "O235": [-0.84, 1.46, 2.38], "O93": [-2.75, 1.07, -0.07], "O197": [-0.02, -0.49, -2.96], "Zn43": [-1.4, -0.46, 2.66], "In18": [1.24, 1.1, -2.62], "O223": [1.66, -2.36, -1.26], "Zn65": [2.77, 1.47, 0.53], "O74": [2.07, 0.98, 2.22], "O110": [-1.76, -2.09, 1.66], "O208": [1.49, -2.42, 1.7], "O193": [-2.64, -1.69, -1.15], "O226": [-1.61, 1.51, -2.54], "O222": [3.36, -0.32, -0.09], "Ga1": [-4.02, 0.58, 1.12], "O215": [3.05, 3.38, 0.39], "O221": [-5.39, 1.88, 1.06], "Zn23": [5.17, 3.29, -0.3], "Ga8": [5.4, 2.83, 2.62]}}, "change of HSE06's formation energy in a cell of twice the area, eV": -0.02, "higher_forms_without_the_electronic_search": {"r²SCAN": [{"eV_higher": 0.37, "net_spin_moment_mu_B": 0, "new_bonds_angstrom": {"Zn51–O264": 1.91, "Zn61–O264": 2.01, "O193–O264": 1.5}, "broken_bonds_angstrom": {"Zn51–O193": 2.38, "Zn61–O193": 2.62}}, {"eV_higher": 0.42, "net_spin_moment_mu_B": 0, "new_bonds_angstrom": {"Zn42–O253": 2.15, "Zn51–O93": 2.21, "Zn51–O188": 2.09, "Zn60–O264": 2.01, "Zn65–O252": 2.1, "Hf180–O214": 2.54, "O193–O264": 1.49}, "broken_bonds_angstrom": {"Zn25–O87": 2.75, "Zn42–O193": 3.55, "Zn51–O252": 3.06, "Zn60–O222": 3.01, "Zn65–O221": 3.25}}, {"eV_higher": 0.48, "net_spin_moment_mu_B": 0, "new_bonds_angstrom": {"Zn25–O264": 1.95, "Zn60–O264": 2.15, "O110–O264": 1.48, "Hf179–O198": 2.69}, "broken_bonds_angstrom": {"Zn25–O110": 2.79, "Zn60–O222": 2.78}}, {"eV_higher": 1.07, "net_spin_moment_mu_B": 0, "new_bonds_angstrom": {"Zn25–O264": 2.03, "Zn40–O110": 2.05, "Zn43–O264": 2.04, "Zn51–O93": 2.14, "Zn60–O264": 1.96, "Zn65–O252": 2.08}, "broken_bonds_angstrom": {"Zn25–O87": 3.11, "Zn25–O246": 3.3, "Zn40–O138": 2.76, "Zn43–O110": 2.35, "Zn51–O226": 2.72, "Zn51–O252": 2.85, "Zn65–O221": 3.05}}]}}, {"charge": "−1", "formation_energy_eV": {"HSE06": 3.22, "HISS": 3.63}, "in_HSE06": {"atoms": [{"atom": "O264", "bonds_angstrom": {"Zn60": 1.971, "Zn51": 2.046, "Zn43": 2.141}, "bond_angles_degrees": [106.8, 116.7, 136.5], "iao_charge": -0.93}, {"atom": "Zn40", "bonds_angstrom": {"O246": 1.905, "O67": 1.977, "O124": 2.001, "O110": 2.209}, "bond_angles_degrees": [82.6, 88.7, 95.4, 99.1, 131.1, 133.5], "iao_charge": 1.48, "iao_charge_in_the_clean_stack": 1.48}, {"atom": "O138", "bonds_angstrom": {"Zn48": 1.924, "Zn39": 1.943, "In20": 2.1}, "bond_angles_degrees": [108.4, 112.0, 123.9], "iao_charge": -1.21, "iao_charge_in_the_clean_stack": -1.23}, {"atom": "Zn51", "bonds_angstrom": {"O193": 1.934, "O197": 1.984, "O264": 2.046, "O226": 2.247}, "bond_angles_degrees": [74.0, 94.5, 114.6, 118.4, 127.9, 128.1], "iao_charge": 1.48, "iao_charge_in_the_clean_stack": 1.48}, {"atom": "O252", "bonds_angstrom": {"Zn52": 2.039, "Zn65": 2.047, "Zn60": 2.141, "In18": 2.178}, "bond_angles_degrees": [83.0, 105.0, 105.5, 113.1, 119.8, 123.6], "iao_charge": -1.13, "iao_charge_in_the_clean_stack": -1.24}, {"atom": "Zn65", "bonds_angstrom": {"O74": 1.903, "O215": 1.973, "O222": 2.014, "O252": 2.047}, "bond_angles_degrees": [91.3, 96.7, 102.0, 106.3, 110.4, 141.4], "iao_charge": 1.49, "iao_charge_in_the_clean_stack": 1.48}, {"atom": "O221", "bonds_angstrom": {"Ga8": 1.836, "Ga1": 1.891}, "bond_angles_degrees": [101.2, 114.4, 134.0], "iao_charge": -0.94, "iao_charge_in_the_clean_stack": -0.97}], "new_bonds_angstrom": {"Ga3–O67": 2.17, "Zn40–O110": 2.21, "Zn43–O264": 2.14, "Zn51–O264": 2.05, "Zn60–O264": 1.97, "Zn65–O252": 2.05}, "broken_bonds_angstrom": {"Zn40–O138": 2.8, "Zn51–O252": 2.84, "Zn65–O221": 3.08}, "largest_move_of_a_host_atom_angstrom": {"within 5 Å": 0.85, "beyond": 0.25}, "hirshfeld_spins": {"O264": 0.69, "O252": 0.19}, "hyperfine_couplings_MHz": [{"atom": "O264", "isotope": "O-17", "isotropic": -43.8, "principal_values": [-276.5, 72.0, 73.0]}, {"atom": "O252", "isotope": "O-17", "isotropic": -49.4, "principal_values": [-117.2, -15.8, -15.3]}, {"atom": "O110", "isotope": "O-17", "isotropic": -19.6, "principal_values": [-45.9, -6.6, -6.4]}, {"atom": "Zn60", "isotope": "Zn-67", "isotropic": -38.1, "principal_values": [-40.7, -38.5, -35.0]}], "localised_orbitals": [{"eV": 2.77, "spin": "down", "filling": 0.0, "share_on_the_near_atoms": 0.88, "largest_shares": {"O264": 0.58, "O252": 0.16}}], "included_correction_for_periodic_images_eV": 0.02, "near_atoms_angstrom": {"O264": [-0.6, -0.61, 0.5], "O252": [0.84, 1.05, -0.36], "Zn60": [1.33, -0.95, 0.24], "Zn51": [-1.41, -0.35, -1.35], "Zn52": [-0.92, 1.71, 0.41], "Zn43": [-1.29, -0.53, 2.53], "O197": [-0.12, -0.48, -2.85], "O235": [-0.76, 1.47, 2.41], "O93": [-2.73, 1.07, -0.1], "In18": [1.17, 1.11, -2.51], "O223": [1.63, -2.28, -1.27], "Zn65": [2.67, 1.47, 0.47], "O208": [1.54, -2.35, 1.63], "O74": [2.18, 1.11, 2.27], "O226": [-1.62, 1.55, -2.53], "O222": [3.4, -0.3, -0.13], "O193": [-2.72, -1.76, -1.14], "O110": [-1.92, -2.35, 1.83], "Ga1": [-3.99, 0.58, 1.12], "O215": [3.04, 3.41, 0.37], "Zn40": [-2.83, -3.81, 3.22], "O221": [-5.34, 1.9, 1.05], "O246": [-1.38, -4.99, 2.85], "O67": [-4.46, -3.39, 2.19], "Zn23": [5.11, 3.27, -0.3], "O124": [-3.25, 4.74], "Ga8": [5.44, 2.84, 2.62], "Zn48": [-3.47, 3.9, 5.21], "In20": [-3.5, -3.97, 6.35], "O138": [-4.29, -5.38, 5.01], "Zn39": [4.8, 5.37, 4.71]}}, "change of HSE06's formation energy in a cell of twice the area, eV": 0.0, "higher_forms_without_the_electronic_search": {"r²SCAN": [{"eV_higher": 0.13, "new_bonds_angstrom": {"Zn25–O264": 2.14, "Zn40–O110": 2.12, "Zn43–O264": 2.09, "Zn51–O93": 2.16, "Zn51–O264": 2.03, "Zn60–O264": 1.97, "Zn65–O252": 2.09}, "broken_bonds_angstrom": {"Zn25–O87": 3.02, "Zn25–O246": 3.09, "Zn40–O138": 2.74, "Zn51–O226": 2.6, "Zn51–O252": 2.83, "Zn65–O221": 3.05}}, {"eV_higher": 0.7, "new_bonds_angstrom": {"Zn25–O264": 2.01, "Zn40–O110": 2.15, "Zn51–O264": 2.03, "Zn59–O122": 2.24}, "broken_bonds_angstrom": {"Zn25–O87": 3.47, "Zn25–O246": 3.11, "Zn40–O138": 3.17}}]}}, {"charge": "−2", "formation_energy_eV": {"HSE06": 4.68, "HISS": 5.54}, "in_HSE06": {"net_spin_moment_mu_B": 0, "atoms": [{"atom": "O264", "bonds_angstrom": {"Zn60": 1.948, "Zn51": 1.956, "Zn43": 2.019, "Zn25": 2.04}, "bond_angles_degrees": [86.2, 89.5, 101.7, 118.1, 125.8, 127.5], "iao_charge": -1.42}, {"atom": "Ga9", "bonds_angstrom": {"O92": 1.831, "O122": 1.84, "O91": 1.856, "O83": 1.879}, "bond_angles_degrees": [98.6, 100.4, 102.2, 109.8, 115.0, 125.6], "iao_charge": 0.97, "iao_charge_in_the_clean_stack": 0.96}, {"atom": "O241", "bonds_angstrom": {"Zn32": 2.058, "Hf167": 2.083, "Hf169": 2.139}, "bond_angles_degrees": [95.0, 112.5, 136.7], "iao_charge": -0.93, "iao_charge_in_the_clean_stack": -0.92}, {"atom": "Zn25", "bonds_angstrom": {"O110": 1.925, "O103": 1.958, "O208": 2.011, "O264": 2.04}, "bond_angles_degrees": [82.5, 86.1, 90.2, 119.5, 135.8, 146.6], "iao_charge": 1.48, "iao_charge_in_the_clean_stack": 1.5}, {"atom": "O87", "bonds_angstrom": {"In22": 2.026, "In16": 2.135, "In19": 2.182}, "bond_angles_degrees": [93.2, 112.8, 152.3], "iao_charge": -0.86, "iao_charge_in_the_clean_stack": -0.9}, {"atom": "O246", "bonds_angstrom": {"Zn40": 1.894, "Zn44": 1.944, "In16": 2.099}, "bond_angles_degrees": [94.0, 121.8, 133.1], "iao_charge": -1.24, "iao_charge_in_the_clean_stack": -1.23}, {"atom": "Zn40", "bonds_angstrom": {"O246": 1.894, "O110": 2.012, "O124": 2.029, "O67": 2.047}, "bond_angles_degrees": [81.8, 92.4, 98.9, 103.1, 129.1, 134.9], "iao_charge": 1.49, "iao_charge_in_the_clean_stack": 1.48}, {"atom": "O138", "bonds_angstrom": {"Zn48": 1.92, "Zn39": 1.927, "In20": 2.089}, "bond_angles_degrees": [111.6, 112.4, 125.6], "iao_charge": -1.21, "iao_charge_in_the_clean_stack": -1.23}], "new_bonds_angstrom": {"Ga3–O67": 2.15, "Zn25–O264": 2.04, "Zn40–O110": 2.01, "Zn43–O264": 2.02, "Zn51–O93": 2.18, "Zn51–O264": 1.96, "Zn60–O264": 1.95}, "broken_bonds_angstrom": {"Ga9–O241": 2.56, "Zn25–O87": 3.28, "Zn25–O246": 3.34, "Zn40–O138": 2.9, "Zn51–O226": 2.76, "Zn51–O252": 2.94, "Zn65–O221": 3.09, "O135–Hf166": 2.87}, "largest_move_of_a_host_atom_angstrom": {"within 5 Å": 1.02, "beyond": 0.61}, "localised_orbitals": [{"eV": 0.69, "spin": "both", "share_on_the_near_atoms": 0.75, "largest_shares": {"O264": 0.29, "O110": 0.15, "Zn60": 0.05}}], "included_correction_for_periodic_images_eV": 0.12, "near_atoms_angstrom": {"O264": [-0.5, -0.83, 0.69], "O252": [0.95, 1.2, -0.41], "Zn60": [1.39, -0.77, 0.23], "Zn51": [-1.34, -0.53, -1.05], "Zn52": [-0.81, 1.76, 0.4], "O197": [-0.21, -0.4, -2.68], "O93": [-2.61, 0.98, -0.12], "Zn43": [-1.28, -0.46, 2.51], "O235": [1.55, 2.38], "In18": [1.16, 1.2, -2.52], "O223": [1.64, -2.21, -1.27], "Zn25": [-0.27, -2.75, 1.33], "Zn65": [2.73, 1.53, 0.46], "O208": [1.67, -2.29, 1.58], "O74": [2.23, 1.16, 2.27], "O193": [-2.73, -1.07], "O226": [-1.63, 1.75, -2.59], "O110": [-2.08, -2.5, 1.94], "O103": [0.23, -4.45, 0.5], "In19": [2.64, -2.99, 3.29], "Zn44": [-0.49, 5.09, 1.49], "Zn40": [-2.79, -3.88, 3.22], "O87": [0.92, -4.08, 4.08], "O67": [-4.54, -3.46, 2.24], "O246": [-1.6, -5.34, 2.97], "In22": [-0.04, -3.06, 5.54], "O124": [-3.26, -2.66, 4.77], "In16": [-0.19, 5.13, 4.43], "O83": [-0.71, -1.5, 6.72], "Zn48": [-3.43, 3.86, 5.2], "In20": [-3.5, -4.03, 6.38], "Zn39": [4.79, 5.33, 4.73], "O138": [-4.33, -5.45, 5.1], "Ga9": [-1.6, -1.57, 8.37], "O92": [-2.08, 0.19, 8.55], "O122": [-3.08, 7.97], "O91": [-0.29, -2.44, 9.36], "Zn32": [-2.74, 10.59], "O241": [-2.33, -1.27, 10.81], "Hf169": [-0.33, -1.63, 11.48], "Hf167": [-4.25, -1.79, 11.43]}}, "change of HSE06's formation energy in a cell of twice the area, eV": 0.02, "higher_forms_without_the_electronic_search": {"HSE06": [{"eV_higher": 0.1, "net_spin_moment_mu_B": 0, "new_bonds_angstrom": {"Zn40–O110": 2.08, "Zn43–O264": 2.03, "Zn51–O264": 2.01, "Zn52–O264": 2.04, "Zn60–O264": 1.93, "Zn65–O252": 1.98, "Hf179–O198": 2.61}, "broken_bonds_angstrom": {"Zn40–O138": 2.86, "Zn51–O252": 2.95, "Zn52–O203": 2.53, "Zn60–O222": 2.88, "Zn65–O221": 2.99}}], "r²SCAN": [{"eV_higher": 0.1, "net_spin_moment_mu_B": 0, "new_bonds_angstrom": {"Zn40–O110": 2.09, "Zn43–O264": 2.02, "Zn52–O264": 2.07, "Zn60–O264": 1.93, "Zn65–O252": 1.98, "Hf179–O198": 2.59}, "broken_bonds_angstrom": {"Ga3–O67": 2.9, "Zn40–O138": 2.81, "Zn51–O252": 2.97, "Zn60–O222": 2.9, "Zn65–O221": 2.94}}]}}], "agreement_of_the_functionals": {"formation_energies_of_one_sign": "3 of 5"}, "run_times": ["r²SCAN relaxation in our DFT code, 47 runs (263 to 264 atoms): 108 to 2,729 s each on 16 vCPUs (AMD EPYC, AMD EPYC 9755, Intel Xeon, Intel Xeon 6975P-C).", "search of the defect's forms with the learned potential PET-MAD, 2 runs (264 atoms): 467 to 548 s each on 16 vCPUs (AMD EPYC).", "r²SCAN single point with a search for lower states in our DFT code, 6 runs (263 to 264 atoms): 173 to 619 s each on 32 vCPUs (AMD EPYC, Intel Xeon).", "r²SCAN rough single points on the proposed forms in our DFT code, 4 runs (264 atoms): 242 to 361 s each on 16 vCPUs (AMD EPYC, Intel Xeon, Intel Xeon 6975P-C).", "relaxations with a learned potential, and not DFT, 8 runs (264 atoms): 8 to 19 s each on one shared H100.", "HSE06 relaxation in our DFT code, 2 runs (263 to 526 atoms): 42 to 44 s each on one H200.", "HSE06 single point with a search for lower states in our DFT code (263 atoms): 1,211 s on 32 vCPUs (AMD EPYC).", "HSE06 relaxation in our DFT code, 9 runs (264 atoms): 365 to 2,916 s each on 32 vCPUs (AMD EPYC, Intel Xeon).", "HSE06 single point with a search for lower states in our DFT code, 10 runs (264 atoms): 68 to 426 s each on one H100.", "HISS single point with a search for lower states in our DFT code, 5 runs (264 atoms): 82 to 166 s each on one H100.", "HISS single point with a search for lower states in our DFT code (263 atoms): 1,617 s on 32 vCPUs (AMD EPYC).", "TASK single point with a search for lower states in our DFT code, 5 runs (264 atoms): 19 to 53 s each on one H100.", "TASK single point with a search for lower states in our DFT code (263 atoms): 174 s on 32 vCPUs (AMD EPYC).", "r²SCAN relaxation in our DFT code (263 atoms): 26 s on one H100.", "HSE06 relaxation in our DFT code, 5 runs (527 atoms): 82 to 231 s each on one H100."]}